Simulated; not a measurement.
{"series": "Ions by the loss of Cl from NbFₙCl3, in the gas", "what_changes": "the number of F ligands, n", "about": "These values are gathered from the members' own records, and the series may have further members that aren't given here. A pair of members is compared in the methods that have both. The methods disagree on it if two put it in opposite orders, each by more than any stated margin, and it's otherwise too close to tell if one is within that margin. Signs are counted likewise. A percentage is null where the mean size is within the margin. Agreement between methods doesn't show that they're right.", "quantities": [{"quantity": "the threshold at 0 K of dissociative attachment, with the electron on what is lost, in eV", "methods_and_checks": ["A threshold is the least energy that an electron has to bring for the parts at rest, with no barrier or resonance calculated, and a negative one means that the step gives out energy. Single points in PySCF, in a triple-zeta basis with diffuse functions (quadruple zeta for CCSD(T)), on ωB97X-D3(BJ) structures, with a shared spin–orbit shift and, unless the value is vertical, zero-point energy. A member may never have been made. Each ion has the lowest form that any start reached. Other isomers weren't searched for, and may lie lower. Thresholds of attachment aren't checked against measurements."], "members": [{"member": "e⁻ + NbCl3 → NbCl2 + Cl⁻", "ωB97M-V": 0.73, "PBE0-D3(BJ)": 0.77, "r²SCAN-D4": 0.82, "B2GP-PLYP-D3(BJ)": 0.8, "CCSD(T)": 0.73}, {"member": "e⁻ + NbFCl3 → NbFCl2 + Cl⁻", "ωB97M-V": 0.41, "PBE0-D3(BJ)": 0.53, "r²SCAN-D4": 0.62, "B2GP-PLYP-D3(BJ)": 0.58, "CCSD(T)": 0.49}, {"member": "e⁻ + NbF2Cl3 → NbF2Cl2 + Cl⁻", "ωB97M-V": -0.48, "PBE0-D3(BJ)": -0.31, "r²SCAN-D4": -0.07, "B2GP-PLYP-D3(BJ)": -0.2, "CCSD(T)": -0.28}], "agreement": {"margin": 0.05, "all methods": {"on_each_member's_sign": {"agree": 3, "disagree": 0}, "on_each_pair's_order": {"agree": 3, "disagree": 0}}, "PBE0-D3(BJ) against ωB97M-V": {"on_each_member's_sign": {"agree": 3, "disagree": 0}, "on_each_pair's_order": {"agree": 3, "disagree": 0}, "mean_difference": 0.11, "mean_absolute_difference_as_percent_of_the_mean_size": 20.4, "mean_absolute_difference_in_changes_between_members_as_percent_of_their_mean_size": 10.7}, "r²SCAN-D4 against ωB97M-V": {"on_each_member's_sign": {"agree": 3, "disagree": 0}, "on_each_pair's_order": {"agree": 3, "disagree": 0}, "mean_difference": 0.237, "mean_absolute_difference_as_percent_of_the_mean_size": 43.8, "mean_absolute_difference_in_changes_between_members_as_percent_of_their_mean_size": 26.4}, "B2GP-PLYP-D3(BJ) against ωB97M-V": {"on_each_member's_sign": {"agree": 3, "disagree": 0}, "on_each_pair's_order": {"agree": 3, "disagree": 0}, "mean_difference": 0.173, "mean_absolute_difference_as_percent_of_the_mean_size": 32.1, "mean_absolute_difference_in_changes_between_members_as_percent_of_their_mean_size": 17.4}, "CCSD(T) against ωB97M-V": {"on_each_member's_sign": {"agree": 3, "disagree": 0}, "on_each_pair's_order": {"agree": 3, "disagree": 0}, "mean_difference": 0.0933, "mean_absolute_difference_as_percent_of_the_mean_size": 17.3, "mean_absolute_difference_in_changes_between_members_as_percent_of_their_mean_size": 16.5}}}, {"quantity": "the threshold at 0 K of dissociative ionisation, in eV", "methods_and_checks": ["A threshold is the least energy that an electron has to bring for the parts at rest, with no barrier or resonance calculated, and a negative one means that the step gives out energy. Single points in PySCF, in a triple-zeta basis with diffuse functions (quadruple zeta for CCSD(T)), on ωB97X-D3(BJ) structures, with a shared spin–orbit shift and, unless the value is vertical, zero-point energy. A member may never have been made. Each ion has the lowest form that any start reached. Other isomers weren't searched for, and may lie lower. The check that follows covers only the members that are marked as within it. On 16 measured thresholds of dissociative ionisation (of halomethanes, three hydrides and three carbonyls), ωB97M-V is off by a mean of 0.25 eV (2.1%), which passes the limit of 3% that was set beforehand, as do its trends."], "members": [{"member": "e⁻ + NbCl3 → NbCl2⁺ + Cl + 2 e⁻", "ωB97M-V": 12.34, "PBE0-D3(BJ)": 12.34, "r²SCAN-D4": 12.39, "B2GP-PLYP-D3(BJ)": 12.34, "CCSD(T)": 12.38}, {"member": "e⁻ + NbFCl3 → NbFCl2⁺ + Cl + 2 e⁻", "ωB97M-V": 12.27, "PBE0-D3(BJ)": 12.26, "r²SCAN-D4": 12.23, "B2GP-PLYP-D3(BJ)": 12.22, "CCSD(T)": 12.2}, {"member": "e⁻ + NbF2Cl3 → NbF2Cl2⁺ + Cl + 2 e⁻", "ωB97M-V": 11.26, "PBE0-D3(BJ)": 11.24, "r²SCAN-D4": 11.32, "B2GP-PLYP-D3(BJ)": 11.25, "CCSD(T)": 11.26}], "agreement": {"margin": 0.05, "all methods": {"on_each_member's_sign": {"agree": 3, "disagree": 0}, "on_each_pair's_order": {"agree": 3, "disagree": 0}}, "PBE0-D3(BJ) against ωB97M-V": {"on_each_member's_sign": {"agree": 3, "disagree": 0}, "on_each_pair's_order": {"agree": 3, "disagree": 0}, "mean_difference": -0.01, "mean_absolute_difference_as_percent_of_the_mean_size": 0.1, "mean_absolute_difference_in_changes_between_members_as_percent_of_their_mean_size": 1.9}, "r²SCAN-D4 against ωB97M-V": {"on_each_member's_sign": {"agree": 3, "disagree": 0}, "on_each_pair's_order": {"agree": 3, "disagree": 0}, "mean_difference": 0.0233, "mean_absolute_difference_as_percent_of_the_mean_size": 0.4, "mean_absolute_difference_in_changes_between_members_as_percent_of_their_mean_size": 9.3}, "B2GP-PLYP-D3(BJ) against ωB97M-V": {"on_each_member's_sign": {"agree": 3, "disagree": 0}, "on_each_pair's_order": {"agree": 3, "disagree": 0}, "mean_difference": -0.02, "mean_absolute_difference_as_percent_of_the_mean_size": 0.2, "mean_absolute_difference_in_changes_between_members_as_percent_of_their_mean_size": 4.6}, "CCSD(T) against ωB97M-V": {"on_each_member's_sign": {"agree": 3, "disagree": 0}, "on_each_pair's_order": {"agree": 3, "disagree": 0}, "mean_difference": -0.01, "mean_absolute_difference_as_percent_of_the_mean_size": 0.3, "mean_absolute_difference_in_changes_between_members_as_percent_of_their_mean_size": 10.2}}}, {"quantity": "the threshold at 0 K of dissociative attachment, with the electron on what remains, in eV", "methods_and_checks": ["A threshold is the least energy that an electron has to bring for the parts at rest, with no barrier or resonance calculated, and a negative one means that the step gives out energy. Single points in PySCF, in a triple-zeta basis with diffuse functions (quadruple zeta for CCSD(T)), on ωB97X-D3(BJ) structures, with a shared spin–orbit shift and, unless the value is vertical, zero-point energy. A member may never have been made. Each ion has the lowest form that any start reached. Other isomers weren't searched for, and may lie lower. Thresholds of attachment aren't checked against measurements."], "members": [{"member": "e⁻ + NbCl3 → NbCl2⁻ + Cl", "note": "The methods disagree on the spin of NbCl2⁻: the quintet is lower in PBE0-D3(BJ) and r²SCAN-D4, by up to 0.48 eV. The relaxed NbCl2⁻ is taken as the triplet in every method. The methods disagree on the spin of NbCl2⁻: the singlet is lower in r²SCAN-D4, by up to 0.03 eV. The relaxed NbCl2⁻ is taken as the triplet in every method.", "ωB97M-V": 2.85, "PBE0-D3(BJ)": 3.21, "r²SCAN-D4": 3.46, "B2GP-PLYP-D3(BJ)": 3.0, "CCSD(T)": 2.88}, {"member": "e⁻ + NbFCl3 → NbFCl2⁻ + Cl", "ωB97M-V": 2.27, "PBE0-D3(BJ)": 2.34, "r²SCAN-D4": 2.54, "B2GP-PLYP-D3(BJ)": 2.43, "CCSD(T)": 2.31}, {"member": "e⁻ + NbF2Cl3 → NbF2Cl2⁻ + Cl", "note": "CCSD(T) is unsure, since its triples move it by 0.67 eV for this value. The singlet of NbF2Cl2⁻ lies too close to its triplet to be sure of its spin.", "ωB97M-V": 1.11, "PBE0-D3(BJ)": 1.32, "r²SCAN-D4": 1.77, "B2GP-PLYP-D3(BJ)": 1.42, "CCSD(T)": 1.31}], "agreement": {"margin": 0.05, "all methods": {"on_each_member's_sign": {"agree": 3, "disagree": 0}, "on_each_pair's_order": {"agree": 3, "disagree": 0}}, "PBE0-D3(BJ) against ωB97M-V": {"on_each_member's_sign": {"agree": 3, "disagree": 0}, "on_each_pair's_order": {"agree": 3, "disagree": 0}, "mean_difference": 0.213, "mean_absolute_difference_as_percent_of_the_mean_size": 10.3, "mean_absolute_difference_in_changes_between_members_as_percent_of_their_mean_size": 16.7}, "r²SCAN-D4 against ωB97M-V": {"on_each_member's_sign": {"agree": 3, "disagree": 0}, "on_each_pair's_order": {"agree": 3, "disagree": 0}, "mean_difference": 0.513, "mean_absolute_difference_as_percent_of_the_mean_size": 24.7, "mean_absolute_difference_in_changes_between_members_as_percent_of_their_mean_size": 22.4}, "B2GP-PLYP-D3(BJ) against ωB97M-V": {"on_each_member's_sign": {"agree": 3, "disagree": 0}, "on_each_pair's_order": {"agree": 3, "disagree": 0}, "mean_difference": 0.207, "mean_absolute_difference_as_percent_of_the_mean_size": 10.0, "mean_absolute_difference_in_changes_between_members_as_percent_of_their_mean_size": 9.2}, "CCSD(T) against ωB97M-V": {"on_each_member's_sign": {"agree": 3, "disagree": 0}, "on_each_pair's_order": {"agree": 3, "disagree": 0}, "mean_difference": 0.09, "mean_absolute_difference_as_percent_of_the_mean_size": 4.3, "mean_absolute_difference_in_changes_between_members_as_percent_of_their_mean_size": 9.8}}}]}